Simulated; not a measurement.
{"formula": "LaPd6Zn", "space_group": "P4/mmm", "property": "relaxed structure and formation energy", "method": {"name": "r²SCAN", "program": "dft", "known_error": "On alloys and other crystals with few anions or none in our tests, it missed measured formation enthalpies by 0.05 eV per atom and volumes by 1.5% on average. Its competing phases and elements may have used any of our builds. Put on one zero, their energies agreed within 0.13 meV per atom in nine of ten, but about one magnetic run in fifty ended in another state."}, "notes": ["A learned potential took the relaxation's first steps, and DFT finished it. No distortion of lower symmetry was looked for, except any that an order of spins or orbitals brings, so the crystal may be unstable against one.", "The hull is built from a list of measured and predicted phases of these elements, in the same method. Most of those were relaxed by a learned potential and then loosely by DFT, which in a few left the potential's cell as it was.", "In our tests the cohesive energies of 22 transition metals missed by 0.4 eV per atom on average, and a compound carries its elements' errors in proportion.", "The states at the Fermi level are averaged over about 0.1 eV.", "A label such as Pd1 counts that element's sites, in the structure's order.", "The formation energy is relative to double hcp La, fcc Pd (ferromagnetic in r²SCAN, unlike the real metal; the moments lower that metal by about 10 meV per Pd atom) and hcp Zn.", "Our list of phases has no other structure of this formula, so none was compared."], "structure": {"cell": {"a": 4.165, "c": 7.668}, "sites": [["La", "1a", 0, 0, 0], ["Pd", "1c", 0.5, 0.5, 0], ["Pd", "1d", 0.5, 0.5, 0.5], ["Pd", "4i", 0, 0.5, 0.2766], ["Zn", "1b", 0, 0, 0.5]], "relaxed_in": "r²SCAN", "before_relaxation": {"source": "a calculated one from the Alexandria database", "space_group": "P4/mmm", "cell": {"a": 4.19, "c": 7.757}, "sites": [["La", "1a", 0, 0, 0], ["Pd", "1c", 0.5, 0.5, 0], ["Pd", "1d", 0.5, 0.5, 0.5], ["Pd", "4i", 0, 0.5, 0.2746], ["Zn", "1b", 0, 0, 0.5]]}}, "values": {"formation_energy_eV_per_atom": -0.544, "energy_above_hull_meV_per_atom": 64, "cohesive_energy_eV_per_atom": 4.29, "band_gap_eV": 0.0, "states_at_fermi_level_per_eV_per_atom": 0.73, "unenhanced_sommerfeld_coefficient_mJ_per_K2_per_mol_of_atoms": 1.71, "density_g_per_cm3": 10.52, "volume_Å3_per_atom": 16.63, "magnetic_order": "none", "dimensions_of_bonding": 3, "is_polar": false, "nearest_neighbours_Å": {"Pd–Pd": 2.7, "Pd–Zn": 2.7, "La–Pd": 2.95}, "neighbours": {"La": "12 Pd (4 at 2.95 and 8 at 2.97 Å) [cuboctahedron]", "Pd1": "4 La at 2.95 Å and 8 Pd at 2.97 Å [cuboctahedron]", "Pd2": "8 Pd at 2.70 Å and 4 Zn at 2.95 Å [cuboctahedron]", "Pd3": "8 Pd (2 at 2.70, 4 at 2.95 and 2 at 2.97 Å), 2 Zn at 2.70 Å and 2 La at 2.97 Å [cuboctahedron]", "Zn": "12 Pd (8 at 2.70 and 4 at 2.95 Å) [cuboctahedron]"}, "shortest_distances_of_other_pairs_Å": {"La–Zn": 3.83}, "lowest_mixture_of_other_formulas": [{"formula": "LaPd5", "space_group": "P6/mmm", "share_of_atoms": 0.375, "formation_energy_eV_per_atom": -0.594, "structure_is_from": "the Materials Project"}, {"formula": "Pd2Zn", "space_group": "Pnma", "share_of_atoms": 0.375, "formation_energy_eV_per_atom": -0.48, "structure_is_from": "the Materials Project"}, {"formula": "LaPd3", "space_group": "Pm-3m", "share_of_atoms": 0.25, "formation_energy_eV_per_atom": -0.82, "structure_is_from": "the Materials Project"}], "energy_above_that_mixture_meV_per_atom": 64}, "notes_on_the_results": {"notes": ["No lower state came from starting with parallel or opposed spins."]}, "run_times": {"relaxation_and_ground_state": ["The learned potential PET-MAD, first guess at the structure, which DFT may not use (8 atoms): 16 s on 4 vCPUs (AMD EPYC).", "r²SCAN single point, 12 runs: from 6 s (8 atoms, 64 k-points, spin-polarised) to 36 s (16 atoms, 144 k-points, spin-polarised, light settings) on 4 vCPUs, summing to 3.2 min.", "r²SCAN relaxation (8 atoms, 294 k-points, 6 steps): 19 s on 4 vCPUs (AMD EPYC).", "r²SCAN relaxation (8 atoms, 648 k-points, 5 steps): 13 s on 16 vCPUs (AMD EPYC).", "r²SCAN single point with band energies (8 atoms, 384 k-points, bands at 165 k-points): 10 s on 4 vCPUs (AMD EPYC).", "Together these used 19 vCPU-minutes."]}}